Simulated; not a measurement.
{"formula": "Ba2SnBiP", "space_group": "P2_1/m", "property": "band gap", "method": {"name": "HSE06, without phonons or spin–orbit coupling, but for the values that name the coupling", "program": "dft", "known_error": "In our tests HSE06 closed several narrow gaps, of up to 0.3 eV, and an optical one of 0.75 eV. A zero can also be false where the real crystal has a lower symmetry."}, "caution": "The crystal's structure or ground state is in some doubt; see the notes after the results.", "values": {"band_gap_eV": 0.0, "band_gap_with_spin_orbit_eV": 0.0}, "structure": {"cell": {"a": 7.949, "b": 4.649, "c": 10.877, "beta": 108.56}, "sites": [["Ba", "2e", 0.2196, 0.25, 0.4769], ["Ba", "2e", 0.2292, 0.25, 0.886], ["Sn", "2e", 0.5053, 0.25, 0.3031], ["Bi", "2e", 0.7039, 0.25, 0.8427], ["P", "2e", 0.8277, 0.25, 0.3184]], "relaxed_in": "r²SCAN+rVV10", "starting_structure": "a calculated one from the Alexandria database"}, "ground_state": {"method": "r²SCAN+rVV10", "program": "dft", "energy_above_hull_meV_per_atom": 34, "band_gap_eV": 0.0, "band_gap_with_spin_orbit_eV": 0.0, "magnetic_order": "none"}, "notes_on_the_results": {"notes": ["The bands touch, cross or nearly do, so any gap is under 0.05 eV.", "The band edges aren't followed once the gap has closed, so how far the bands overlap or have crossed is unknown.", "When HSE06 is made self-consistent with spin–orbit coupling, any gap is still under 0.05 eV.", "The remaining notes are on the crystal's structure and ground state.", "The ground state's bands, in r²SCAN+rVV10, touch or overlap only slightly, and that functional can close a real gap."]}, "run_times": {"this_property": ["HSE06 single point with band energies (10 atoms, 50 k-points, bands at 5 k-points): 23 s on 32 vCPUs (AMD EPYC).", "HSE06+SOC single point with band energies (10 atoms, 50 k-points, bands at 3 k-points): 2.3 min on 32 vCPUs (AMD EPYC).", "Together these used 87 vCPU-minutes."]}}